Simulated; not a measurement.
{"formula": "Sc2MoRu3", "space_group": "Cmmm", "property": "plasma frequency and Fermi velocity", "method": {"name": "r²SCAN", "program": "The DFT code and BoltzTraP2 26.3.1", "known_error": "In our tests on 28 metals, its plasma frequencies missed the measured ones by 13% in the median and were mostly too high, most of all in the magnets Fe and FeSn, at 1.7 and 2.6 times the measured."}, "notes": ["BoltzTraP2 interpolated the bands from 351 irreducible k-points. The sums over the Fermi surface are at 300 K, without spin–orbit coupling. The plasma frequency is Drude's, unscreened. All electrons are taken to have one mean free path λ, which isn't calculated. Correlations that make electrons heavier are left out."], "values": {"plasma_frequency_eV": 4.37, "rms_fermi_velocity_1e5_m_per_s": 5.6, "resistivity_times_mean_free_path_1e-16_ohm_m2": 15.3, "lowest_plasma_frequency_eV": 3.2, "highest_plasma_frequency_eV": 5.1, "resistivity_times_mean_free_path_along_best_axis_1e-16_ohm_m2": 11.1, "resistivity_times_mean_free_path_along_worst_axis_1e-16_ohm_m2": 32.9}, "structure": {"cell": {"a": 4.497, "b": 13.391, "c": 3.136}, "sites": [["Sc", "4i", 0, 0.333, 0], ["Mo", "2a", 0, 0, 0], ["Ru", "2c", 0.5, 0, 0.5], ["Ru", "4j", 0, 0.1574, 0.5]], "relaxed_in": "r²SCAN", "starting_structure": "a calculated one from the Alexandria database"}, "ground_state": {"method": "r²SCAN", "program": "dft", "energy_above_hull_meV_per_atom": 22, "magnetic_order": "none"}, "notes_on_the_results": {"notes": ["The plasma frequency is 5.10 eV along c, 4.59 along a and 3.20 along b, with a root mean square of 4.37. On their own k-mesh, these sums have 0.37 states per eV and atom at the Fermi level.", "The resistivity times λ is 11.1 × 10⁻¹⁶ Ω m² along c, 13.1 along a and 32.9 along b, with a harmonic mean of 15.3."]}, "run_times": {"this_property": ["r²SCAN single point with band energies, 2 runs (6 atoms, 432 k-points): 16 s (bands at 149 k-points) and 21 s (bands at 320 k-points) on 4 vCPUs (AMD EPYC).", "r²SCAN single point with band energies (6 atoms, 432 k-points, bands at 351 k-points): 7 s on 16 vCPUs (AMD EPYC).", "BoltzTraP2, band interpolation and Boltzmann transport, 2 runs (6 atoms, 8 bands): 7 s (351 irreducible k-points) and 8 s (149 irreducible k-points) on 4 vCPUs (AMD EPYC).", "Together these used 5.3 vCPU-minutes."]}}